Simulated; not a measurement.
{"formula": "La2IrPdP2", "space_group": "P-6m2", "property": "orbital make-up of the electronic states", "method": {"name": "r²SCAN, with Löwdin's projections of the states", "program": "our DFT code", "known_error": "In our tests on 61 crystals, our DFT code and VASP agreed within 0.05 eV on a centre and 1 point on a share nine times in ten, but another choice of orbitals often changes a share by 10 to 60% of itself, and typically moves a centre by 0.1 eV, or by 0.3 for an early metal's d and 0.7 for a metal's p."}, "notes": ["Our DFT code projects the states on free atoms' orbitals, made orthogonal by Löwdin's method, and our own script averages over energy, so counts and shares are approximate.", "A shell's centre is the mean energy of the middle 80% of its filled states, over all its element's atoms, and its marks are the means around their 10% and 90% points. Its count includes its share of the bonds, so a formally empty shell has one too.", "Energies are from the Fermi level, and states are counted down to −12 eV, or −17 for La 5d and P 3p. A shell may have gaps between its marks, so its centre is a mean and needn't be a level. Weight in a distant band can pull a mark far out, and the centre too.", "Densities of states are of both spins, and are converged to about 5%, except beside narrow peaks and in dips. Those at the Fermi level are averaged over about 0.1 eV, so beside a steep edge they take in its tail.", "The rest of the states lies in shells that aren't named, such as most elements' outer s, or in no orbital, as between the atoms. Most metals' empty p shells aren't projected on, so their neighbours' counts and shares take in part of that weight.", "The d shell of La is wide enough to take in part of the neighbours' states, so its weight in the filled states and at the Fermi level can be too high.", "The f shell of La is empty in the free atom, so its count is mixed in from other states, and its weight in the filled states and at the Fermi level depends much on the projection.", "These states are calculated without spin–orbit coupling, which would split Ir 5d."], "values": {"filled_shells": {"La 5d": {"electrons_per_atom": 2.0, "centre_eV": -2.82, "lower_mark_eV": null, "upper_mark_eV": -0.5}, "La 4f": {"electrons_per_atom": 0.2, "centre_eV": -1.84, "lower_mark_eV": -4.9, "upper_mark_eV": -0.3}, "Ir 5d": {"electrons_per_atom": 8.1, "centre_eV": -2.59, "lower_mark_eV": -4.9, "upper_mark_eV": -0.7}, "Pd 4d": {"electrons_per_atom": 9.2, "centre_eV": -3.49, "lower_mark_eV": -5.0, "upper_mark_eV": -1.6}, "P 3p": {"electrons_per_atom": 3.8, "centre_eV": -3.44, "lower_mark_eV": -5.6, "upper_mark_eV": -0.7}}, "states_at_the_fermi_level_per_eV_per_atom": 0.35, "mean_states_per_eV_per_atom_in_ranges_from_the_fermi_level": {"−1.5 to 0 eV": 0.7, "−0.3 to 0 eV": 0.6, "0 to 0.3 eV": 0.27, "0 to 1.5 eV": 0.47}, "shares_at_the_fermi_level_percent": {"P 3p": 28, "Ir 5d": 27, "La 5d": 24, "Pd 4d": 9, "La 4f": 5, "the rest": 8}, "states_at_the_fermi_level_per_eV_per_atom_of_its_element": {"La 5d": 0.25, "La 4f": 0.057, "Ir 5d": 0.57, "Pd 4d": 0.18, "P 3p": 0.29}}, "structure": {"cell": {"a": 4.175, "c": 8.342}, "sites": [["La", "2g", 0, 0, 0.2445], ["Ir", "1c", "1/3", "2/3", 0], ["Pd", "1f", "2/3", "1/3", 0.5], ["P", "1d", "1/3", "2/3", 0.5], ["P", "1e", "2/3", "1/3", 0]], "relaxed_in": "r²SCAN", "starting_structure": "a calculated one from the Open Quantum Materials Database"}, "ground_state": {"method": "r²SCAN", "program": "our DFT code", "energy_above_hull_meV_per_atom": 34, "magnetic_order": "none"}, "notes_on_the_results": {"notes": ["Part of La 5d lies far down, among the s bands, which pull its lower mark down to −8.2 eV, so that isn't given as a value.", "Within 1.5 eV of the Fermi level the density of states, per eV and atom and averaged over about 0.1 eV, is highest (1.00) at −1.05 eV. It stays above half of that from −2.83 to −0.08 eV, which reaches beyond those 1.5 eV. Within 1.5 eV of the Fermi level it is lowest (0.28) at +0.15 eV."]}, "run_times": {"this_property": ["Our DFT code, r²SCAN single point with density of states (6 atoms, 500 k-points, 2,592-point k-mesh for the density of states): 40 s on 4 vCPUs (AMD EPYC)."]}}